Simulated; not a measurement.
{"property": "hyperfine couplings of a paramagnetic defect, as ESR and ENDOR would see them", "host": "wurtzite GaN", "formula": "GaN", "defect": "Mn on a site of Ga next to an interstitial H", "symbol": "Mn_Ga–H_i", "charge": 0, "spin_S": "5/2", "method": "Every coupling is calculated by DFT, and not measured, in the plane-wave PAW program VASP 6.6.1 (a patched build), with the tensors as in Szász, Hornos, Marsman and Gali (Phys. Rev. B 88, 075202). Each is under its method's name: the screened hybrid HSE06; DD-PBE0, an unscreened hybrid with a share of 1/ε∞ = 0.184 of exact exchange (with ε∞ from r²SCAN in our DFT code); the meta-GGA r²SCAN; or the GGA PBEsol. With less exact exchange a trapped carrier tends to spread further. The cell has 156 sites, on r²SCAN's lattice from our DFT code, with the Γ point alone, a cutoff of 405 eV and the PAW files Ga_d_GW, H, Mn_pv and N. The starting structure and the spin came from an earlier search over sites, shapes and spins, in r²SCAN and HSE06 in our DFT code. HSE06 relaxed it at that spin, aiming at forces under 0.05 eV/Å. Each method was then made self-consistent at that one structure and spin, from HSE06's orbitals. To show the one k-point's error, which is probably smaller in the hybrids, PBEsol was also run on a 2×2×2 Monkhorst–Pack mesh. The contact term includes VASP's perturbative term for the core's polarisation at Mn and N, which VASP finds with a GGA's potential in every method. It leaves out the frozen core's polarisation at Ga. No zero-field splitting is given, since this method can't give one for spins on heavier atoms or on separate anions. The calculation is scalar-relativistic, with no spin–orbit coupling, and so has no g shift and no orbital term. It has no vibrations either. Nuclear spins, moments and abundances are from EasySpin's table, after Stone (IAEA INDC(NDS)-0658 and 0650).", "lab_check": "For transition-metal guests' own nuclei, the method missed its check against 28 measured couplings: HSE06's median error in a coupling's size was 39%, with 8 within 30%. DD-PBE0's was 39%, r²SCAN's 51% and PBEsol's 48%. Even the 16 d³ and d⁵ ions of V to Fe, which have little orbital moment, were all too small in size in HSE06, by 30 to 57%. The 5 d⁷ and d⁸ ions of Co, Ni and Cu, whose orbital term is left out, were all too large, by 15 to 216%. For nuclei other than transition-metal guests' own, the method passed its check against 73 measured couplings of 45 centres: HSE06's median error in a coupling's size was 7%, with 65 within 30%. DD-PBE0's was 7%, r²SCAN's 10% and PBEsol's 19%. HSE06's median error in 16 measured quadrupole couplings' sizes was 8%, and 58 of 71 centres had the point group of their source's model. Signs weren't checked, and many of the measured values were read from abstracts or from others' tables. Another 8 measured centres have no finished calculation.", "known_error": "In tests in HSE06 on a few centres, the largest coupling of the atom with the most spin changed by up to 7% in a cell twice as large (5 centres, in SiC, AlN, Si₃N₄ and HfO₂), by up to 3% with a higher cutoff and finer grids (9 centres), and by under 1% when relaxed further (10). In the first two of those tests, weaker couplings changed by up to 11% and 6%. All of those were at the Γ point. For five more centres in smaller cells of InGaZnO₄, In₂O₃ and ZnO, three of them at a mean-value point, the higher cutoff and finer grids changed none by over 4%. In narrower gaps the spin reaches further, and the errors are larger: for Se⁺ in Si, in PBEsol, 512 sites on a mesh changed the nearest Si's coupling by about 20%, and a weaker one by over a factor of two. Each PAW file was tested on a few small radicals or free ions, against all-electron X2C in PySCF in the same functional, with the coupling's operator by our own code. Each isotope below has VASP's error in a for the worst test with s-like spin, and for the worst with pure p or d spin, whose a comes from polarisation alone, where there was such a test. Those errors are percentages of the all-electron HSE06 value, and a positive one lies on the side away from zero. With p or d spin, much of r²SCAN's and PBEsol's difference from HSE06 in a is this error in the core's treatment, so b and the atoms' spins compare the functionals more fairly. The field gradients weren't tested in that way. Quadrupole couplings of B, Zn, Ga, Ge and In may be somewhat off. Searching 61 defects again, with three times the random moves, found a lower state at 7 of their 183 stable charges (4%).", "definitions": "Couplings are for H = S·A·I, with the state's whole spin S, and include the sign of the isotope's magnetic moment. The isotropic part a is the contact term. The axial part b is half of the dipolar principal value of largest size, so an axial tensor has a + 2b along its axis and a − b across it. At g = 2, 28.0 MHz splits a line by 1 mT. Vzz is the electric field gradient's principal value of largest size, and η is |Vxx − Vyy|/|Vzz|. In the methods other than HSE06, b and Vzz are from the principal values whose axes lie nearest to HSE06's. An atom's spin is the net spin, in electrons, of all the space that is nearer to it than to any other atom, so a vacancy's is shared among its neighbours. The parts by angular momentum are those within its PAW sphere, which misses much of a diffuse orbital and can take in some of a neighbour's. Places are in Å from the defect's middle. They and the axes are in the Cartesian frame of the primitive cell below. A small v is a vacancy.", "notes": ["Spin lies in the d shell of Mn. Except in high-spin d⁵ and octahedral d³, the missing orbital term can change its couplings by up to a factor of three, or even their sign."], "structure_in_HSE06": {"in_words": "One Mn lies 0.71 Å from a 4-fold site of Ga, with 1 H at 1.90 Å and 4 N at 2.00 to 2.46 Å. One H lies between the sites, with 1 N at 1.01 Å. Those two atoms are 1.90 Å apart.", "atoms_as_element_x_y_z_spin": ["Mn 0.00 0.00 -0.95 4.41", "H 0.00 0.00 0.95 0.11", "N 0.00 0.00 1.96 0.04", "N 1.73 -1.00 -0.95 0.07", "N -1.73 -1.00 -0.95 0.07", "N 0.00 2.00 -0.95 0.07", "Ga 0.00 1.90 2.40 0.00", "Ga -1.65 -0.95 2.40 0.00", "Ga 1.65 -0.95 2.40 0.00", "N 0.00 0.00 -3.42 0.06"]}, "spin_on_all_atoms_by_element": {"HSE06": {"Ga": 0.1, "H": 0.11, "Mn": 4.41, "N": 0.38}, "DD-PBE0": {"Ga": 0.1, "H": 0.12, "Mn": 4.36, "N": 0.41}, "r²SCAN": {"Ga": 0.11, "H": 0.12, "Mn": 4.31, "N": 0.46}, "PBEsol": {"Ga": 0.16, "H": 0.14, "Mn": 4.15, "N": 0.56}, "PBEsol on the mesh": {"Ga": 0.15, "H": 0.14, "Mn": 4.15, "N": 0.55}}, "isotopes": {"⁵⁵Mn": {"I": "5/2", "γ/2π_MHz/T": 10.529, "Q_barn": 0.33, "natural_abundance_percent": 100.0, "tests_on_radicals": {"with pure d spin": {"all_electron_a_in_HSE06_MHz": -291, "VASP's_error_percent": {"HSE06": -9, "r²SCAN": 13, "PBEsol": 0}}}}, "¹H": {"I": "1/2", "γ/2π_MHz/T": 42.577, "natural_abundance_percent": 99.9885, "tests_on_radicals": {"with s-like spin": {"all_electron_a_in_HSE06_MHz": 1440, "VASP's_error_percent": {"HSE06": 0, "r²SCAN": 1, "PBEsol": 0}}}}, "⁶⁹Ga": {"I": "3/2", "γ/2π_MHz/T": 10.248, "Q_barn": 0.171, "natural_abundance_percent": 60.108, "tests_on_radicals": {"with s-like spin": {"all_electron_a_in_HSE06_MHz": 1783, "VASP's_error_percent": {"HSE06": -1, "r²SCAN": -3, "PBEsol": 0}}, "with pure p spin": {"all_electron_a_in_HSE06_MHz": -310, "VASP's_error_percent": {"HSE06": 22, "r²SCAN": 31, "PBEsol": 5}}, "VASP's_error_in_b_in_HSE06_percent": -2}}, "¹⁴N": {"I": "1", "γ/2π_MHz/T": 3.078, "Q_barn": 0.02044, "natural_abundance_percent": 99.632, "tests_on_radicals": {"with s-like spin": {"all_electron_a_in_HSE06_MHz": 127, "VASP's_error_percent": {"HSE06": 2, "r²SCAN": 13, "PBEsol": 5}}, "with pure p spin": {"all_electron_a_in_HSE06_MHz": 26.2, "VASP's_error_percent": {"HSE06": 6, "r²SCAN": 67, "PBEsol": 22}}, "VASP's_error_in_b_in_HSE06_percent": 3}}}, "about_the_shells": "No symmetry was imposed on the runs. The approximate point group has those of the crystal's operations that keep the nearby atoms within 0.07 Å (0.2 Å in a flexible network, if its bonds match), and the main spins and their couplings within 15%, in HSE06 or on a mesh if one was run. Spins and tensors are averaged over it, since the supercell and its k-point often have less symmetry than the defect. Where they split like nuclei by more than that, the group found is too low. A shell is the nuclei of one element that lie about as far from the defect's middle and whose principal values match within about 5% of the largest, by symmetry or by chance. Its values are their mean, and its place, neighbours and axis are those of one of them. Only the defect's own atoms, those with the most spin and the most strongly coupled are given, and none that lies nearly as close to the defect's image in the next cell. The values are for one frozen structure, whose spin can be gathered on fewer atoms than ESR finds. A real centre that hops or tunnels between like distortions shows their average, and one on another of the host's sites may differ.", "approximate_point_group": "C3v", "shells": [{"nucleus": "⁵⁵Mn", "count": 1, "role": "the defect's own and the one with the most spin in HSE06", "place_Å": "0.00 0.00 -0.95", "neighbours": "1 H at 1.90 Å and 4 N at 2.00 to 2.46 Å", "spin_on_each_atom": {"HSE06": 4.414, "DD-PBE0": 4.364, "r²SCAN": 4.307, "PBEsol": 4.15, "PBEsol on the mesh": 4.153}, "spin_in_its_sphere_in_HSE06": {"s": 0.049, "p": 0.066, "d": 4.23}, "isotropic_a_MHz": {"HSE06": -22.0, "DD-PBE0": -14.6, "r²SCAN": 21.0, "PBEsol": 12.1, "PBEsol on the mesh": 9.67}, "core's_part_of_a_in_HSE06_MHz": -218, "axial_b_MHz": {"HSE06": -5.24, "DD-PBE0": -4.96, "r²SCAN": -5.16, "PBEsol": -3.81, "PBEsol on the mesh": -3.63}, "principal_values_in_HSE06_MHz": [-32.4, -16.7, -16.7], "axis_of_b_in_HSE06": "0.00 0.00 1.00", "quadrupole_coupling_eQVzz/h_MHz": {"HSE06": 125, "DD-PBE0": 123, "r²SCAN": 125, "PBEsol": 117, "PBEsol on the mesh": 116}, "η_in_HSE06": 0.0}, {"nucleus": "¹H", "count": 1, "role": "the defect's own", "place_Å": "0.00 0.00 0.95", "from_the_nearest_atom_with_the_most_spin_Å": 1.9, "neighbours": "1 N at 1.01 Å and 1 Mn at 1.90 Å", "spin_on_each_atom": {"HSE06": 0.114, "DD-PBE0": 0.119, "r²SCAN": 0.123, "PBEsol": 0.139, "PBEsol on the mesh": 0.138}, "spin_in_its_sphere_in_HSE06": {"s": -0.006, "p": 0.01}, "isotropic_a_MHz": {"HSE06": -5.55, "DD-PBE0": -5.22, "r²SCAN": -4.92, "PBEsol": -3.4, "PBEsol on the mesh": -3.4}, "axial_b_MHz": {"HSE06": 12.7, "DD-PBE0": 12.7, "r²SCAN": 12.9, "PBEsol": 12.4, "PBEsol on the mesh": 12.4}, "principal_values_in_HSE06_MHz": [19.9, -18.3, -18.3], "axis_of_b_in_HSE06": "0.00 0.00 1.00"}, {"nucleus": "⁶⁹Ga", "count": 1, "place_Å": "0.00 0.00 -5.41", "from_the_nearest_atom_with_the_most_spin_Å": 4.46, "neighbours": "4 N at 1.94 to 1.99 Å", "spin_on_each_atom": {"HSE06": 0.013, "DD-PBE0": 0.013, "r²SCAN": 0.015, "PBEsol": 0.017, "PBEsol on the mesh": 0.017}, "spin_in_its_sphere_in_HSE06": {"s": 0.004, "p": 0.008, "d": 0.001}, "isotropic_a_MHz": {"HSE06": 16.5, "DD-PBE0": 17.8, "r²SCAN": 21.5, "PBEsol": 23.3, "PBEsol on the mesh": 22.1}, "axial_b_MHz": {"HSE06": 1.23, "DD-PBE0": 1.3, "r²SCAN": 1.42, "PBEsol": 1.55, "PBEsol on the mesh": 1.54}, "principal_values_in_HSE06_MHz": [18.9, 15.3, 15.3], "axis_of_b_in_HSE06": "0.00 0.00 1.00", "quadrupole_coupling_eQVzz/h_MHz": {"HSE06": 9.91, "DD-PBE0": 9.95, "r²SCAN": 9.93, "PBEsol": 10.1, "PBEsol on the mesh": 10.2}, "η_in_HSE06": 0.0}, {"nucleus": "⁶⁹Ga", "count": 6, "place_Å": "3.20 -0.01 -0.25", "from_the_nearest_atom_with_the_most_spin_Å": 3.28, "neighbours": "4 N at 1.90 to 1.96 Å", "spin_on_each_atom": {"HSE06": 0.01, "DD-PBE0": 0.011, "r²SCAN": 0.011, "PBEsol": 0.014, "PBEsol on the mesh": 0.014}, "spin_in_its_sphere_in_HSE06": {"s": 0.004, "p": 0.004, "d": 0.003}, "isotropic_a_MHz": {"HSE06": 14.1, "DD-PBE0": 15.2, "r²SCAN": 17.4, "PBEsol": 19.5, "PBEsol on the mesh": 20.5}, "axial_b_MHz": {"HSE06": 0.84, "DD-PBE0": 0.87, "r²SCAN": 0.87, "PBEsol": 0.94, "PBEsol on the mesh": 0.93}, "principal_values_in_HSE06_MHz": [15.8, 13.6, 13.0], "axis_of_b_in_HSE06": "0.87 0.35 0.34", "quadrupole_coupling_eQVzz/h_MHz": {"HSE06": -10.1, "DD-PBE0": -9.96, "r²SCAN": -9.68, "PBEsol": -9.29, "PBEsol on the mesh": -9.3}, "η_in_HSE06": 0.5}, {"nucleus": "¹⁴N", "count": 1, "place_Å": "0.00 0.00 -3.42", "from_the_nearest_atom_with_the_most_spin_Å": 2.46, "neighbours": "4 Ga at 1.99 to 2.00 Å and 1 Mn at 2.46 Å", "spin_on_each_atom": {"HSE06": 0.065, "DD-PBE0": 0.068, "r²SCAN": 0.073, "PBEsol": 0.083, "PBEsol on the mesh": 0.082}, "spin_in_its_sphere_in_HSE06": {"s": 0.009, "p": 0.037}, "isotropic_a_MHz": {"HSE06": 5.07, "DD-PBE0": 5.25, "r²SCAN": 6.28, "PBEsol": 5.99, "PBEsol on the mesh": 5.58}, "core's_part_of_a_in_HSE06_MHz": -0.5, "axial_b_MHz": {"HSE06": 0.48, "DD-PBE0": 0.49, "r²SCAN": 0.52, "PBEsol": 0.53, "PBEsol on the mesh": 0.54}, "principal_values_in_HSE06_MHz": [6.03, 4.59, 4.59], "axis_of_b_in_HSE06": "0.00 0.00 1.00", "quadrupole_coupling_eQVzz/h_MHz": {"HSE06": 0.33, "DD-PBE0": 0.35, "r²SCAN": 0.37, "PBEsol": 0.43, "PBEsol on the mesh": 0.42}, "η_in_HSE06": 0.0}, {"nucleus": "¹⁴N", "count": 1, "place_Å": "0.00 0.00 1.96", "from_the_nearest_atom_with_the_most_spin_Å": 2.92, "neighbours": "1 H at 1.01 Å and 3 Ga at 1.95 Å", "spin_on_each_atom": {"HSE06": 0.045, "DD-PBE0": 0.047, "r²SCAN": 0.052, "PBEsol": 0.052, "PBEsol on the mesh": 0.052}, "spin_in_its_sphere_in_HSE06": {"s": 0.004, "p": 0.037}, "isotropic_a_MHz": {"HSE06": 2.15, "DD-PBE0": 2.27, "r²SCAN": 2.96, "PBEsol": 2.95, "PBEsol on the mesh": 2.73}, "core's_part_of_a_in_HSE06_MHz": -0.57, "axial_b_MHz": {"HSE06": 0.73, "DD-PBE0": 0.75, "r²SCAN": 0.81, "PBEsol": 0.79, "PBEsol on the mesh": 0.8}, "principal_values_in_HSE06_MHz": [3.62, 1.42, 1.42], "axis_of_b_in_HSE06": "0.00 0.00 1.00", "quadrupole_coupling_eQVzz/h_MHz": {"HSE06": 1.74, "DD-PBE0": 1.68, "r²SCAN": 1.74, "PBEsol": 1.36, "PBEsol on the mesh": 1.34}, "η_in_HSE06": 0.0}, {"nucleus": "⁶⁹Ga", "count": 3, "place_Å": "1.67 -0.97 -2.89", "from_the_nearest_atom_with_the_most_spin_Å": 2.73, "neighbours": "4 N at 1.93 to 2.00 Å", "spin_on_each_atom": {"HSE06": 0.005, "DD-PBE0": 0.006, "r²SCAN": 0.006, "PBEsol": 0.011, "PBEsol on the mesh": 0.011}, "spin_in_its_sphere_in_HSE06": {"p": -0.003, "d": 0.005}, "isotropic_a_MHz": {"HSE06": 1.35, "DD-PBE0": 2.03, "r²SCAN": 2.28, "PBEsol": 4.83, "PBEsol on the mesh": 4.95}, "axial_b_MHz": {"HSE06": 0.61, "DD-PBE0": 0.62, "r²SCAN": 0.59, "PBEsol": 0.68, "PBEsol on the mesh": 0.68}, "principal_values_in_HSE06_MHz": [2.57, 1.17, 0.3], "axis_of_b_in_HSE06": "-0.37 0.21 0.90", "quadrupole_coupling_eQVzz/h_MHz": {"HSE06": 11.9, "DD-PBE0": 11.8, "r²SCAN": 11.4, "PBEsol": 11.2, "PBEsol on the mesh": 11.2}, "η_in_HSE06": 0.77}, {"nucleus": "⁶⁹Ga", "count": 3, "place_Å": "1.65 -0.95 2.40", "from_the_nearest_atom_with_the_most_spin_Å": 3.85, "neighbours": "4 N at 1.93 to 1.95 Å", "spin_on_each_atom": {"HSE06": 0.0, "DD-PBE0": 0.0, "r²SCAN": 0.0, "PBEsol": 0.001, "PBEsol on the mesh": 0.001}, "isotropic_a_MHz": {"HSE06": -0.85, "DD-PBE0": -0.81, "r²SCAN": -0.85, "PBEsol": -0.66, "PBEsol on the mesh": -0.88}, "axial_b_MHz": {"HSE06": 0.28, "DD-PBE0": 0.28, "r²SCAN": 0.28, "PBEsol": 0.28, "PBEsol on the mesh": 0.28}, "principal_values_in_HSE06_MHz": [-1.2, -1.08, -0.28], "axis_of_b_in_HSE06": "0.44 -0.25 0.86", "quadrupole_coupling_eQVzz/h_MHz": {"HSE06": 11.6, "DD-PBE0": 11.4, "r²SCAN": 11.0, "PBEsol": 10.4, "PBEsol on the mesh": 10.4}, "η_in_HSE06": 0.12}], "agreement_between_methods": {"about": "Each is against HSE06. The overlap is 1 − Σ|s − s′|/Σ(|s| + |s′|) over all atoms, and is 1 where their spins are the same. The counts and the mean are over the shells above that have a principal value of 5 MHz or more in HSE06, and the mean is of the changes' sizes, in the principal value whose axis lies nearest to that of HSE06's largest.", "DD-PBE0": {"overlap_of_the_atoms'_spins": 0.99, "shells_with_the_same_sign_of_a": "5 of 5", "same_strongest_shell": true, "mean_change_in_the_largest_principal_value_percent": 9}, "r²SCAN": {"overlap_of_the_atoms'_spins": 0.98, "shells_with_the_same_sign_of_a": "4 of 5", "same_strongest_shell": true, "mean_change_in_the_largest_principal_value_percent": 42}, "PBEsol": {"overlap_of_the_atoms'_spins": 0.95, "shells_with_the_same_sign_of_a": "4 of 5", "same_strongest_shell": false, "mean_change_in_the_largest_principal_value_percent": 43}}, "host_crystal": {"space_group": "P6_3mc", "primitive_cell_Å": ["3.1839 0.0000 0.0000", "-1.5920 2.7574 0.0000", "0.0000 0.0000 5.1846"], "supercell_matrix": [[3, -1, 1], [-2, -3, 2], [1, -2, -2]], "nearest_image_Å": 12.6}, "run_times": ["a rough start in PBEsol or PBEsol+U, an HSE06 relaxation, and the couplings in HSE06 and then in the three other methods, and in PBEsol on a mesh, in VASP (157 atoms): 8,837 s on 32 vCPUs (Intel Xeon)."]}